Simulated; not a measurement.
{"formula": "C12H24Ca2CoN6O24", "space_group": "P-1", "property": "magnetic ground state among collinear orders", "method": {"name": "r²SCAN+U+rVV10 (U = 2.3 eV on Co)", "program": "dft", "known_error": "On oxides and halides with a U in our tests, it told rightly whether a magnet has a net moment or is an antiferromagnet in 158 of 184, missed measured ordered moments by 0.3 μB on average, and gave an order to 10 of 11 that really have none. Its competing phases and elements may have used any of our builds. Put on one zero, their energies agreed within 0.13 meV per atom in nine of ten, but about one magnetic run in fifty ended in another state."}, "notes": ["The moments are spins alone, and a site's is that within a sphere whose radius is about 0.4 of its atom's shortest bond.", "In our tests on oxides, the gap in r²SCAN with a U missed measured ones by 0.5 eV on average, and was about as often too wide as too narrow."], "caution": "Some of these results are doubtful; see the notes after them.", "values": {"magnetic_order": "ferromagnetic", "kind_of_order_is_decided_in_this_method": false, "net_moment_μB_per_formula_unit": 3.0, "magnetisation_T": 0.054, "site_moments_μB": {"Co": 2.63}}, "structure": {"cell": {"a": 6.494, "b": 7.736, "c": 13.514, "alpha": 79.8, "beta": 84.63, "gamma": 76.86}, "sites": [["Ca", "2i", 0.1427, 0.3394, 0.4061], ["Co", "1a", 0, 0, 0], ["C", "2i", 0.0298, 0.9412, 0.2139], ["C", "2i", 0.1574, 0.1329, 0.802], ["C", "2i", 0.2208, 0.2438, 0.6156], ["C", "2i", 0.2684, 0.2221, 0.7244], ["C", "2i", 0.364, 0.1908, 0.916], ["C", "2i", 0.47, 0.2847, 0.8378], ["O", "2i", -0.0023, 0.4723, 0.1108], ["O", "2i", 0.0581, 0.6633, 0.7365], ["O", "2i", 0.0862, 0.9196, 0.3025], ["O", "2i", 0.1048, 0.3902, 0.5788], ["O", "2i", 0.1172, 0.0167, 0.1365], ["O", "2i", 0.1501, 0.8069, 0.5153], ["O", "2i", 0.1743, 0.502, 0.2337], ["O", "2i", 0.2032, 0.7481, 1.0036], ["O", "2i", 0.3082, 0.1231, 0.5644], ["O", "2i", 0.3627, 0.1037, 0.3308], ["O", "2i", 0.3951, 0.7188, 0.8255], ["O", "2i", 0.4555, 0.4395, 0.4052], ["N", "2i", 0.0386, 0.438, 0.2004], ["N", "2i", 0.2077, 0.1185, 0.8974], ["N", "2i", 0.4211, 0.3009, 0.7427], ["H", "2i", 0.1416, 0.6441, 0.0293], ["H", "2i", 0.1408, 0.8361, 0.4425], ["H", "2i", 0.1892, 0.9087, 0.536], ["H", "2i", 0.2743, 0.0268, 0.3113], ["H", "2i", 0.2766, 0.7308, 0.9373], ["H", "2i", 0.2853, 0.7006, 0.7864], ["H", "2i", 0.4008, 0.1787, 0.9939], ["H", "2i", 0.4187, 0.6166, 0.5581], ["H", "2i", 0.408, 0.65, 0.1478], ["H", "2i", 0.4902, 0.7772, 0.778], ["H", "2i", 0.4757, 0.0246, 0.3712], ["H", "2i", 0.4958, 0.5328, 0.3515]], "relaxed_in": "r²SCAN+U+rVV10 (U = 2.3 eV on Co)", "starting_structure": "a measured one from the Crystallography Open Database"}, "ground_state": {"method": "r²SCAN+U+rVV10", "program": "dft", "energy_above_hull_meV_per_atom": 239}, "notes_on_the_results": {"notes": ["The lowest orders that were compared lie within 1 meV per magnetic atom of each other, so in this method the crystal would order only below about 10 K, if at all, unless other pairs of spins couple more strongly.", "Its volume ends 7% smaller than in the measured structure from which it began. The calculation leaves out thermal and zero-point expansion.", "The magnetic order is undecided, since the lowest states are too close to rank with confidence. One of them has opposed spins and no net moment, and the values are for another.", "This is the lowest state found from nine collinear starts. With the full k-points, and relaxed only where that promised a gain, the best other state, in which the share of Co–Co pairs that are opposed is all at 6.49 Å, none at 7.74 Å and all at 13.51 Å, lies within 0.1 meV per Co of it.", "The electrons with a U may settle in several states, and this is the lowest that a search found in this cell."]}}